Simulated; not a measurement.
{"formula": "TaMn4Zn", "space_group": "F-43m", "property": "magnetic ground state among collinear orders", "method": {"name": "r²SCAN", "program": "dft", "known_error": "On metals of V to Ni other than oxides and halides in our tests, it told rightly whether a magnet has a net moment or is an antiferromagnet in 82 of 96, made strong magnets' net moments 14% too large on average, and gave moments to 13 of 22 that have no magnetic order. Its competing phases and elements may have used any of our builds. Put on one zero, their energies agreed within 0.13 meV per atom in nine of ten, but about one magnetic run in fifty ended in another state."}, "notes": ["The moments are spins alone, and a site's is that within a sphere whose radius is about 0.4 of its atom's shortest bond.", "The values with spin–orbit coupling rest on a further run, with no atom moved and the spins started along c. All the others leave it out.", "Plain r²SCAN's moments in the antiferromagnetic metals that we tested were about right where the measured ones are large, but 1 to 2 μB too high where those are about 2 μB or less. Plain r²SCAN also gives moments, small or large, to many metals that have no magnetic order."], "caution": "Some of these results are doubtful; see the notes after them.", "values": {"magnetic_order": "antiferromagnetic", "kind_of_order_is_decided_in_this_method": true, "net_moment_μB_per_formula_unit": 0.0, "site_moments_μB": {"Mn": [2.4, -2.4]}, "with_spin_orbit": {"sizes_of_spin_moments_μB": {"Mn": 2.39}}, "without_it_on_the_same_k_points": {"sizes_of_spin_moments_μB": {"Mn": 2.4}}, "list_of_orders": [{"order": "the ground state's order (spins opposed in 2/3 of the Mn–Mn pairs at 2.39 Å, none at 2.44 Å and 2/3 at 4.19 Å)", "energy_meV_per_magnetic_atom": -218}, {"order": "spins opposed in 2/3 of the Mn–Mn pairs at 2.39 Å, 2/3 at 2.44 Å and 2/3 at 4.19 Å", "energy_meV_per_magnetic_atom": -147}, {"order": "spins opposed in 2/3 of the Mn–Mn pairs at 2.39 Å, 2/3 at 2.44 Å and 1/3 at 4.19 Å", "energy_meV_per_magnetic_atom": -105}, {"order": "spins opposed in none of the Mn–Mn pairs at 2.39 Å, 2/3 at 2.44 Å and 2/3 at 4.19 Å", "energy_meV_per_magnetic_atom": -92}, {"order": "parallel spins on Mn with Ta opposed", "energy_meV_per_magnetic_atom": 0}]}, "structure": {"cell": {"a": 6.84}, "sites": [["Ta", "4a", 0, 0, 0], ["Mn", "16e", 0.6236, 0.6236, 0.6236], ["Zn", "4c", 0.25, 0.25, 0.25]], "relaxed_in": "r²SCAN", "starting_structure": "a calculated one from the Alexandria database"}, "ground_state": {"method": "r²SCAN", "program": "dft", "energy_above_hull_meV_per_atom": 152}, "notes_on_the_results": {"notes": ["By their coarse meshes of k-points, the list's energies can be several meV off.", "Spins are opposed in 2/3 of the Mn–Mn pairs at 2.39 Å and in none at 2.44 Å. The spins form (100) layers 1.7 Å apart, two up and two down.", "This is the lowest state found from 25 collinear starts. The list's distances and energies, per Mn, are from rougher runs with fewer k-points, on one structure close to the final one. With the two compared states relaxed and with the full k-points, this state lies 202 meV per Mn below parallel spins.", "In its magnetic order, a distortion strains the crystal by up to 0.7% and shifts atoms by up to 0.03 Å, which is averaged out in the structure that is given."]}}